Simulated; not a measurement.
{"formula": "IrPd2Zn4", "space_group": "I4/mmm", "property": "relaxed structure and formation energy", "method": {"name": "r²SCAN", "program": "dft", "known_error": "On alloys and other crystals with few anions or none in our tests, it missed measured formation enthalpies by 0.05 eV per atom and volumes by 1.5% on average. Its competing phases and elements may have used any of our builds. Put on one zero, their energies agreed within 0.13 meV per atom in nine of ten, but about one magnetic run in fifty ended in another state."}, "notes": ["A learned potential took the relaxation's first steps, and DFT finished it. No distortion of lower symmetry was looked for, except any that an order of spins or orbitals brings, so the crystal may be unstable against one.", "The values with spin–orbit coupling rest on a further run, with no atom moved. All the others leave it out.", "The hull is built from a list of measured and predicted phases of these elements, in the same method. Most of those were relaxed by a learned potential and then loosely by DFT, which in a few left the potential's cell as it was.", "In our tests the cohesive energies of 22 transition metals missed by 0.4 eV per atom on average, and a compound carries its elements' errors in proportion.", "The states at the Fermi level are averaged over about 0.1 eV.", "The formation energy is relative to fcc Ir, fcc Pd (ferromagnetic in r²SCAN, unlike the real metal; the moments lower that metal by about 10 meV per Pd atom) and hcp Zn.", "Our list of phases has no other structure of this formula, so none was compared."], "values": {"formation_energy_eV_per_atom": -0.445, "energy_above_hull_meV_per_atom": 26, "cohesive_energy_eV_per_atom": 3.47, "band_gap_eV": 0.0, "states_at_fermi_level_per_eV_per_atom": 0.26, "unenhanced_sommerfeld_coefficient_mJ_per_K2_per_mol_of_atoms": 0.61, "density_g_per_cm3": 10.43, "volume_Å3_per_atom": 15.17, "magnetic_order": "none", "formation_energy_with_spin_orbit_eV_per_atom": -0.437, "band_gap_with_spin_orbit_eV": 0.0, "states_at_fermi_level_with_spin_orbit_per_eV_per_atom": 0.27, "dimensions_of_bonding": 3, "is_polar": false, "nearest_neighbours_Å": {"Ir–Zn": 2.59, "Pd–Zn": 2.59}, "neighbours": {"Ir": "8 Zn at 2.59 Å and 4 Pd at 2.91 Å [distorted cuboctahedron]", "Pd": "8 Zn at 2.59 Å and 2 Ir at 2.91 Å", "Zn": "2 Ir at 2.59 Å, 4 Pd at 2.59 Å and 6 Zn (4 at 2.91 and 2 at 3.12 Å)"}, "shortest_distances_of_other_pairs_Å": {"Pd–Pd": 3.12}, "lowest_mixture_of_other_formulas": [{"formula": "PdZn", "space_group": "P4/mmm", "share_of_atoms": 0.457, "formation_energy_eV_per_atom": -0.596, "structure_is_from": "the Materials Project"}, {"formula": "Ir4Zn9", "space_group": "I4/mmm", "share_of_atoms": 0.371, "formation_energy_eV_per_atom": -0.305, "structure_is_from": "our own calculations"}, {"formula": "IrPd2Zn3", "space_group": "Cmmm", "share_of_atoms": 0.171, "formation_energy_eV_per_atom": -0.497, "structure_is_from": "our own calculations"}], "energy_above_that_mixture_meV_per_atom": 26}, "structure": {"cell": {"a": 5.829, "c": 6.248}, "sites": [["Ir", "2a", 0, 0, 0], ["Pd", "4c", 0, 0.5, 0], ["Zn", "8f", 0.25, 0.25, 0.25]], "relaxed_in": "r²SCAN", "before_relaxation": {"source": "a calculated one from the Alexandria database", "space_group": "I4/mmm", "cell": {"a": 5.868, "c": 6.407}, "sites": [["Ir", "2a", 0, 0, 0], ["Pd", "4c", 0, 0.5, 0], ["Zn", "8f", 0.25, 0.25, 0.25]]}}, "notes_on_the_results": {"notes": ["No lower state came from starting with parallel spins."]}, "run_times": {"relaxation_and_ground_state": ["The learned potential PET-MAD, first guess at the structure, which DFT may not use (7 atoms): 9 s on 4 vCPUs (Intel Xeon).", "r²SCAN single point, 5 runs (7 atoms): from 8 s (5×5×5 k-mesh, spin-polarised) to 13 s (864 k-points) on 4 vCPUs (AMD EPYC), summing to 50 s.", "r²SCAN relaxation (7 atoms, 7×7×7 k-mesh, 7 steps): 16 s on 4 vCPUs (AMD EPYC).", "r²SCAN relaxation (7 atoms, 864 k-points, 5 steps): 10 s on 16 vCPUs (AMD EPYC).", "r²SCAN single point with band energies (7 atoms, 8×8×8 k-mesh, bands at 196 k-points): 22 s on 4 vCPUs (AMD EPYC).", "r²SCAN single point with density of states (7 atoms, 6×6×6 k-mesh, 12×12×12 k-mesh for the density of states): 19 s on 4 vCPUs (AMD EPYC).", "r²SCAN+SOC single point with density of states (7 atoms, 6×6×6 k-mesh, 12×12×12 k-mesh for the density of states): 17 s on 16 vCPUs (AMD EPYC).", "Together these used 15 vCPU-minutes."]}}